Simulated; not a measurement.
{"formula": "Ti4Mo2Ge3C3", "space_group": "C2/c", "property": "relaxed structure and formation energy", "method": {"name": "r²SCAN", "program": "dft", "known_error": "On alloys and other crystals with few anions or none in our tests, it missed measured formation enthalpies by 0.05 eV per atom and volumes by 1.5% on average. Its competing phases and elements may have used any of our builds. Put on one zero, their energies agreed within 0.13 meV per atom in nine of ten, but about one magnetic run in fifty ended in another state."}, "notes": ["A learned potential took the relaxation's first steps, and DFT finished it. No distortion of lower symmetry was looked for, except any that an order of spins or orbitals brings, so the crystal may be unstable against one.", "The hull is built from a list of measured and predicted phases of these elements, in the same method. Most of those were relaxed by a learned potential and then loosely by DFT, which in a few left the potential's cell as it was.", "In our tests the cohesive energies of 22 transition metals missed by 0.4 eV per atom on average, and a compound carries its elements' errors in proportion.", "The states at the Fermi level are averaged over about 0.1 eV.", "A label such as Ti1 counts that element's sites, in the structure's order.", "The formation energy is relative to ω-Ti (lower in r²SCAN than its usual form), bcc Mo, diamond Ge and graphite.", "Our list of phases has no other structure of this formula, so none was compared."], "values": {"formation_energy_eV_per_atom": -0.655, "energy_above_hull_meV_per_atom": 37, "cohesive_energy_eV_per_atom": 6.03, "band_gap_eV": 0.0, "states_at_fermi_level_per_eV_per_atom": 0.48, "unenhanced_sommerfeld_coefficient_mJ_per_K2_per_mol_of_atoms": 1.12, "density_g_per_cm3": 6.68, "volume_Å3_per_atom": 13.2, "magnetic_order": "none", "dimensions_of_bonding": 3, "is_polar": false, "nearest_neighbours_Å": {"Mo–C": 2.08, "Ti–C": 2.1, "Mo–Ge": 2.69}, "neighbours": {"Ti1 and Ti2": "3 C at 2.10 to 2.15 Å, 3 Ge at 2.70 to 2.71 Å, 4 Mo at 2.88 to 3.13 Å and 5 Ti at 2.94 to 3.12 Å", "Mo": "3 C (1 at 2.08, 1 at 2.13 and 1 at 2.14 Å), 3 Ge (2 at 2.69 and 1 at 2.71 Å), 1 Mo at 2.84 Å and 8 Ti at 2.88 to 3.13 Å", "Ge1 and Ge2": "2 Mo at 2.69 to 2.71 Å, 4 Ti at 2.70 to 2.71 Å and 6 Ge at 2.99 to 3.17 Å", "C1": "2 Mo at 2.08 Å and 4 Ti (2 at 2.14 and 2 at 2.15 Å) [CMo₂Ti₄ octahedron, angles 86 to 94°]", "C2": "4 Ti (1 at 2.10, 1 at 2.11 and 2 at 2.14 Å) and 2 Mo at 2.13 and 2.14 Å [CTi₄Mo₂ octahedron, angles 84 to 94°]"}, "lowest_mixture_of_other_formulas": [{"formula": "Ti3GeC2", "space_group": "P6_3/mmc", "share_of_atoms": 0.6, "formation_energy_eV_per_atom": -0.951, "structure_is_from": "the Materials Project"}, {"formula": "MoGe2", "space_group": "Pnma", "share_of_atoms": 0.18, "formation_energy_eV_per_atom": -0.144, "structure_is_from": "the Materials Project"}, {"formula": "Mo3Ge", "space_group": "Pm-3n", "share_of_atoms": 0.12, "formation_energy_eV_per_atom": -0.155, "structure_is_from": "the Materials Project"}, {"formula": "Ti2MoC3", "space_group": "P6_3/mmc", "share_of_atoms": 0.1, "formation_energy_eV_per_atom": -0.761, "structure_is_from": "our own calculations"}], "energy_above_that_mixture_meV_per_atom": 37}, "structure": {"cell": {"a": 9.286, "b": 5.388, "c": 13.036, "beta": 103.77}, "sites": [["Ti", "8f", 0.1137, 0.0824, 0.0923], ["Ti", "8f", 0.2188, 0.0842, 0.4079], ["Mo", "8f", 0.0561, 0.415, 0.9138], ["Ge", "4e", 0, 0.9039, 0.25], ["Ge", "8f", 0.1613, 0.423, 0.2502], ["C", "4c", 0.25, 0.25, 0], ["C", "8f", 0.0855, 0.2436, 0.5]], "relaxed_in": "r²SCAN", "before_relaxation": {"source": "a calculated one from the Open Quantum Materials Database", "space_group": "C2/c", "cell": {"a": 9.294, "b": 5.384, "c": 13.164, "beta": 103.63}, "sites": [["Ti", "8f", 0.1133, 0.0819, 0.0918], ["Ti", "8f", 0.2189, 0.0845, 0.4084], ["Mo", "8f", 0.0566, 0.4146, 0.9137], ["Ge", "4e", 0, 0.9053, 0.25], ["Ge", "8f", 0.1632, 0.4209, 0.2502], ["C", "4c", 0.25, 0.25, 0], ["C", "8f", 0.0848, 0.2455, 0.5]]}}, "notes_on_the_results": {"notes": ["Through its 3 C, each Ti shares edges with 2 Ti and 1 Mo, and corners with 5 Ti (Ti–C–Ti 93 to 180°) and 4 Mo. Through its 3 C, Mo shares edges with 2 Ti and 1 Mo, and corners with 8 Ti and 1 Mo (Mo–C–Mo 180°). That count leaves out Ge.", "No lower state came from starting with parallel or opposed spins."]}, "run_times": {"relaxation_and_ground_state": ["The learned potential PET-MAD, first guess at the structure, which DFT may not use (24 atoms): 10 s on 4 vCPUs (AMD EPYC).", "r²SCAN single point, 12 runs: from 11 s (24 atoms, 36 k-points, spin-polarised) to 98 s (48 atoms, 60 k-points, spin-polarised, light settings) on 16 vCPUs, summing to 6.0 min.", "r²SCAN relaxation, 2 runs (24 atoms): 17 s (144 k-points, 6 steps) and 28 s (288 k-points, 4 steps) on 16 vCPUs (AMD EPYC).", "r²SCAN single point with band energies (24 atoms, 144 k-points, bands at 219 k-points): 29 s on 16 vCPUs (AMD EPYC).", "Together these used 2.0 vCPU-hours."]}}